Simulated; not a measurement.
{"formula": "C12H12CdCl2N2O2", "space_group": "P-1", "property": "Seebeck coefficient against doping and temperature", "of": {"carriers": "electrons"}, "method": {"name": "Boltzmann equation at a constant relaxation time, on r²SCAN's bands with spin–orbit coupling and without rVV10", "program": "The DFT code and BoltzTraP2 26.3.1", "known_error": "In our only tests with gaps over 1 eV in r²SCAN, on three oxides and TiCoSb, whose gaps reach 2.2 eV, it fell short of all 14 measured coefficients, typically by a third. Our checks add no k-points between the lines that a note describes, so a value can occasionally be off by several times what they show, above all where many bands cross near an edge, as in a supercell."}, "notes": ["Each mass is that of one parabolic band with as many electrons and the same conductivity or Seebeck coefficient.", "The values without an axis are for grains of all orientations side by side. In so low a symmetry the axes are the conductivity's principal ones, which are found anew at each doping and temperature.", "While one sign of carrier conducts, the coefficient depends on how the relaxation time changes with energy, and not on its length. The second set of values has scattering in proportion to the density of states, which in doped crystals missed measurements by more, nearly always falling short, and sometimes had the wrong sign.", "The highest power factor is sought among the dopings of 10¹⁷ to 10²¹ per cm³ that give the coefficient the carriers' own sign, and leave the Fermi level within 0.5 eV of the gap.", "Doping only moves the Fermi level in the static crystal's bands, which is crude at 10²¹ per cm³. Phonon drag and polarons are left out, and whether the crystal can be so doped or so heated isn't calculated.", "The remaining notes are on the crystal's structure and ground state.", "The gap in r²SCAN+rVV10 is typically 20 to 30% too narrow, by our tests."], "structure": {"cell": {"a": 3.853, "b": 7.893, "c": 9.94, "alpha": 84.09, "beta": 82.65, "gamma": 83.68}, "sites": [["N", "2i", 0.0152, 0.2154, 0.8044], ["H", "2i", 0.0288, 0.6018, 0.0533], ["H", "2i", 0.0793, 0.9075, 0.6972], ["H", "2i", 0.1955, 0.5969, 0.766], ["H", "2i", 0.184, 0.41, 0.3173], ["H", "2i", 0.4068, 0.6062, 0.1332], ["H", "2i", 0.3437, 0.7023, 0.5309], ["Cd", "1a", 0, 0, 0], ["C", "2i", 0.0201, 0.5129, 0.7345], ["C", "2i", 0.1206, 0.6152, 0.1507], ["C", "2i", 0.1922, 0.2409, 0.6866], ["C", "2i", 0.2687, 0.9464, 0.6127], ["C", "2i", 0.3564, 0.1147, 0.5943], ["C", "2i", 0.4128, 0.8327, 0.519], ["O", "2i", 0.2223, 0.4048, 0.6365], ["Cl", "2i", 0.4186, 0.178, 0.1001]], "relaxed_in": "r²SCAN+rVV10", "starting_structure": "a measured one from the Crystallography Open Database"}, "values": {"net_doping_per_cm3": [1e+18, 1e+19, 1e+20, 1e+21], "seebeck_coefficient_microvolt_per_K": {"300 K": [-612, -414, -223, -58], "600 K": [-682, -484, -287, -92], "900 K": [-710, -512, -313, -111]}, "seebeck_coefficient_with_scattering_by_density_of_states_microvolt_per_K": {"300 K": [-554, -357, -171, -70], "600 K": [-658, -460, -267, -97], "900 K": [-700, -501, -304, -110]}, "seebeck_coefficient_by_axis_microvolt_per_K": {"best conducting": {"300 K": [-631, -433, -242, -69], "600 K": [-696, -498, -300, -98], "900 K": [-717, -519, -319, -111]}, "second": {"300 K": [-576, -378, -184, -8], "600 K": [-642, -444, -246, -69], "900 K": [-690, -492, -295, -122]}, "third": {"300 K": [-580, -382, -186, -3], "600 K": [-639, -440, -242, -45], "900 K": [-674, -476, -277, -78]}}, "conductivity_over_relaxation_time_1e18_per_ohm_m_s": {"300 K": [0.01, 0.1, 0.96, 6.7], "600 K": [0.0076, 0.076, 0.74, 5.8], "900 K": [0.0062, 0.062, 0.61, 5.0]}, "conductivity_over_relaxation_time_by_axis_1e18_per_ohm_m_s": {"best conducting": {"300 K": [0.02, 0.2, 1.9, 17], "600 K": [0.017, 0.17, 1.7, 15], "900 K": [0.015, 0.15, 1.4, 12]}, "second": {"300 K": [0.0076, 0.075, 0.67, 2.4], "600 K": [0.0041, 0.04, 0.38, 2.1], "900 K": [0.0029, 0.029, 0.27, 1.9]}, "third": {"300 K": [0.0032, 0.031, 0.28, 1.0], "600 K": [0.0017, 0.017, 0.16, 0.81], "900 K": [0.0012, 0.011, 0.11, 0.68]}}, "fermi_level_above_the_conduction_band_bottom_eV": {"300 K": [-0.12, -0.06, 0.0, 0.11], "600 K": [-0.3, -0.18, -0.06, 0.1], "900 K": [-0.5, -0.32, -0.14, 0.08]}, "conductivity_mass_in_electron_masses": {"300 K": [2.8, 2.8, 2.9, 4.2], "600 K": [3.7, 3.7, 3.8, 4.8], "900 K": [4.5, 4.5, 4.6, 5.6]}, "seebeck_mass_in_electron_masses": {"300 K": [2.5, 2.5, 2.5, 2.0], "600 K": [2.2, 2.2, 2.1, 1.6], "900 K": [1.8, 1.8, 1.8, 1.4]}, "highest_power_factor_over_relaxation_time_1e10_W_per_m_K2_s": {"300 K": 5.3, "600 K": 7.9, "900 K": 8.5}, "doping_at_that_power_factor_per_cm3": {"300 K": 2e+20, "600 K": 3e+20, "900 K": 4e+20}, "seebeck_coefficient_at_that_power_factor_microvolt_per_K": {"300 K": -165, "600 K": -186, "900 K": -193}, "gap_of_these_bands_eV": 2.89}, "ground_state": {"method": "r²SCAN+rVV10", "program": "dft", "energy_above_hull_meV_per_atom": 215, "magnetic_order": "none"}, "notes_on_the_results": {"notes": ["The bands have a gap of 2.89 eV, against a gap of 2.89 eV without spin–orbit coupling.", "Within 0.3 eV of their bottom, the conduction bands have minima at the zone-boundary point k = (0, 0, 0.5) (one valley). Here k is in the reciprocal axes of the conventional cell. Valleys with a barrier of under 15 meV between them count as one. Where two bands cross, the interpolation can make the crossing look like a valley.", "The sums count the calculated bands' states within 1.2 eV of the band edges, with BoltzTraP2's limit on the Fermi function's argument (fd._FD_XMAX) set to 60. For the second set, our script finds the mean squared velocity at each energy in bins of 0.005 meV, on up to eight randomly shifted k-meshes.", "BoltzTraP2 interpolated the bands from 753 k-points that symmetry leaves distinct, and misses further points near the edges by about 1 meV. The crystal's lattice planes lie up to 9.8 Å apart, so each k-point near a band edge was put on a line of 12 across the zone, at right angles to those planes. As a check, the sums were repeated with lines of half as many, and with a Fourier series that is smoother from one line to the next, each time with other random shifts. That changes the given tables of Seebeck coefficients and conductivities by 1% or less, with a coefficient's size taken as at least 86 μV/K and at most 500."]}, "run_times": {"this_property": ["r²SCAN single point, 2 runs (31 atoms): 6 s (36 k-points) and 13 s (144 k-points) on 16 vCPUs (AMD EPYC).", "r²SCAN single point with band energies, 3 runs (31 atoms, 36 k-points): from 7 s (bands at 15 k-points) to 15 s (bands at 129 k-points) on 16 vCPUs (AMD EPYC), summing to 31 s.", "r²SCAN+SOC single point with band energies, 2 runs (31 atoms, 36 k-points): 35 s (bands at 73 k-points) and 59 s (bands at 183 k-points) on 16 vCPUs (AMD EPYC).", "r²SCAN+SOC single point with band energies, 3 runs (31 atoms, 36 k-points, bands at 181 k-points): 55 s to 2.1 min each on 16 vCPUs (Intel Xeon), summing to 5.0 min.", "BoltzTraP2, band interpolation and Boltzmann transport, 3 runs (31 atoms, 8 bands): from 8 s (378 irreducible k-points) to 12 s (753 irreducible k-points) on 4 vCPUs (AMD EPYC), summing to 31 s.", "BoltzTraP2, band interpolation and search for valleys (31 atoms, 8 bands, 216 irreducible k-points): 2 s on 4 vCPUs (Intel Xeon).", "Together these used 2.0 vCPU-hours."]}}